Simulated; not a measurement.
{"formula": "Y2Rh2In", "space_group": "Immm", "property": "surface energy and work function", "of": {"face": "(0 1 1)", "termination": "Y, with Rh at 0.10 Å beneath it as cut"}, "method": {"name": "r²SCAN on a slab", "program": "dft", "known_error": "In our r²SCAN tests, work functions were 0.2 eV too low on average and up to 0.7 (37 faces of 16 crystals), and five elements' mean surface energies within 21% of measurement; compounds' are untested."}, "notes": ["The surface stress is rough: in our test on one face of a metal, it went from 0.8 to 1.9 N/m with the mesh and the thickness.", "The cut breaks 18.0 Y–Rh (3.07 Å), 9.0 Y–In (3.39 Å), 4.5 Rh–Rh (2.66 Å) and 4.5 Y–Y (3.36 Å) bonds per nm², for the two new faces together.", "The slab is bare and stoichiometric. A learned potential (PET-OMat) chose its cut and starting positions, from which r²SCAN relaxed it. A reconstruction may have been missed, and no other thickness was tried."], "caution": "The crystal's structure or ground state is in some doubt; see the notes after the results.", "values": {"surface_energy_J_per_m2": 1.34, "work_function_eV": 3.25, "tensile_surface_stress_averaged_over_directions_N_per_m": 0.9, "outer_atoms_move_out_from_slab_middle_A": {"Y": -0.06}}, "structure": {"cell": {"a": 4.394, "b": 5.887, "c": 8.218}, "sites": [["Y", "4i", 0, 0, 0.2953], ["Rh", "4g", 0, 0.2739, 0], ["In", "2b", 0, 0.5, 0.5]], "relaxed_in": "r²SCAN", "starting_structure": "a calculated one from the Alexandria database", "slab": {"atoms": 15, "thickness_A": 14.4, "surface_cell": {"a": 4.39, "b": 5.51, "gamma": 66.5}}}, "ground_state": {"method": "r²SCAN", "program": "dft", "energy_above_hull_meV_per_atom": 9, "magnetic_order": "none"}, "notes_on_the_results": {"notes": ["Another cut of this face gives 1.39 J/m².", "The remaining notes are on the crystal's structure and ground state.", "Learned potentials relaxed some other structures of this formula and put them higher, and DFT didn't calculate them, so one may still be lower."]}, "run_times": {"this_property": ["The learned potential PET-OMat, first guess at the structure, which DFT may not use (5 atoms): 8 s on 4 vCPUs (AMD EPYC).", "The learned potential PET-OMat, screening and relaxations of candidate slabs, 3 runs (at most 112 atoms): from 30 s (1 face) to 2.4 min (12 faces) on 16 vCPUs (AMD EPYC), summing to 3.4 min.", "r²SCAN relaxation in a fixed cell, 4 runs (cell with vacuum): from 17 s (15 atoms, 81 k-points, 4 steps) to 63 s (30 atoms, 35 k-points, 6 steps) on 16 vCPUs (AMD EPYC), summing to 2.7 min.", "r²SCAN single point, 6 runs: from 22 s (15 atoms, 169 k-points, cell with vacuum) to 64 s (30 atoms, 70 k-points, cell with vacuum) on 16 vCPUs, summing to 4.0 min.", "r²SCAN single point, 2 runs (5 atoms): 48 s (2,000 k-points) and 58 s (2,080 k-points) on 4 vCPUs (AMD EPYC).", "Together these used 2.8 vCPU-hours.", "These runs were for 4 cuts of its faces together."]}}